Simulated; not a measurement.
{"formula": "HfV2Pd9", "space_group": "I4/mmm", "property": "orbital make-up of the electronic states", "method": {"name": "r²SCAN, with Löwdin's projections of the states", "program": "our DFT code", "known_error": "In our tests on 61 crystals, our DFT code and VASP agreed within 0.05 eV on a centre and 1 point on a share nine times in ten, but another choice of orbitals often changes a share by 10 to 60% of itself, and typically moves a centre by 0.1 eV, or by 0.3 for an early metal's d and 0.7 for a metal's p."}, "notes": ["Our DFT code projects the states on free atoms' orbitals, made orthogonal by Löwdin's method, and our own script averages over energy, so counts and shares are approximate.", "A shell's centre is the mean energy of the middle 80% of its filled states, over all its element's atoms, and its marks are the means around their 10% and 90% points. Its count includes its share of the bonds, so a formally empty shell has one too.", "Energies are from the Fermi level, and states are counted down to −12 eV, or −17 for Hf 5d and V 3d. A shell may have gaps between its marks, so its centre is a mean and needn't be a level. Weight in a distant band can pull a mark far out, and the centre too.", "Densities of states are of both spins, and are converged to about 5%, except beside narrow peaks and in dips. Those at the Fermi level are averaged over about 0.1 eV, so beside a steep edge they take in its tail.", "The rest of the states lies in shells that aren't named, such as most elements' outer s, or in no orbital, as between the atoms. Most metals' empty p shells aren't projected on, so their neighbours' counts and shares take in part of that weight.", "These states are calculated without spin–orbit coupling, which would split Hf 5d.", "The remaining notes are on the crystal's structure and ground state.", "r²SCAN can give a metal moments that are too large, or that the real one lacks, and can choose the wrong order."], "values": {"filled_shells": {"Hf 5d": {"electrons_per_atom": 2.7, "centre_eV": -3.11, "lower_mark_eV": -5.2, "upper_mark_eV": -0.5}, "V 3d": {"electrons_per_atom": 3.6, "centre_eV": -1.93, "lower_mark_eV": -4.6, "upper_mark_eV": -0.4}, "Pd 4d": {"electrons_per_atom": 9.3, "centre_eV": -3.1, "lower_mark_eV": -4.9, "upper_mark_eV": -1.1}}, "states_at_the_fermi_level_per_eV_per_atom": 0.35, "mean_states_per_eV_per_atom_in_ranges_from_the_fermi_level": {"−1.5 to 0 eV": 1.04, "−0.3 to 0 eV": 0.5, "0 to 0.3 eV": 0.47, "0 to 1.5 eV": 0.64}, "shares_at_the_fermi_level_percent": {"Pd 4d": 36, "V 3d": 36, "Hf 5d": 8, "the rest": 20}, "states_at_the_fermi_level_per_eV_per_atom_of_its_element": {"Hf 5d": 0.35, "V 3d": 0.75, "Pd 4d": 0.17}}, "structure": {"cell": {"a": 3.931, "c": 23.356}, "sites": [["Hf", "2a", 0, 0, 0], ["V", "4e", 0, 0, 0.332], ["Pd", "2b", 0, 0, 0.5], ["Pd", "4d", 0, 0.5, 0.25], ["Pd", "4e", 0, 0, 0.1689], ["Pd", "8g", 0, 0.5, 0.0864]], "relaxed_in": "r²SCAN", "starting_structure": "a calculated one, made by putting other elements into a structure from the Materials Project or the Crystallography Open Database and relaxing it with the learned potential PET-OMat"}, "ground_state": {"method": "r²SCAN", "program": "our DFT code", "energy_above_hull_meV_per_atom": 24, "magnetic_order": "antiferromagnetic"}, "notes_on_the_results": {"notes": ["Within 1.5 eV of the Fermi level the density of states, per eV and atom and averaged over about 0.1 eV, is highest (1.32) at −0.85 eV. Within 1.5 eV of the Fermi level it is lowest (0.35) at −0.05 eV."]}, "run_times": {"this_property": ["Our DFT code, r²SCAN single point with density of states (24 atoms, 405 k-points, 2,601-point k-mesh for the density of states, spin-polarised): 9.9 min on 16 vCPUs (Intel Xeon)."]}}